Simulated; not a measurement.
{"formula": "CaBi2HfO6", "space_group": "R3", "property": "point defect", "of": {"defect": "Sn on Bi's site", "site": ["Bi", "3a", 0, 0, 0.7148]}, "method": {"name": "DD-RSH-CAM supercell at one k-point, with the atoms held where r²SCAN left them after a search in PBEsol, and corrected for its size", "program": "VASP 6.6.1, with our DFT code for the band gap and the permittivities, and pydefect 0.10.1 for the correction", "known_error": "Seventeen donors' levels were 0.19 eV from measured ones on average, but the six deeper than 0.1 eV were 0.4 off and the worst 1.7."}, "notes": ["Only the nearest neighbours are listed, so longer bonds may be left out.", "The remaining notes are on the crystal's structure and ground state.", "With spin–orbit coupling a gap in r²SCAN is usually too narrow, so it needn't be nearer the real one than the gap without."], "structure": {"cell": {"a": 5.913, "c": 14.847}, "sites": [["Ca", "3a", 0, 0, 0], ["Bi", "3a", 0, 0, 0.2172], ["Bi", "3a", 0, 0, 0.7148], ["Hf", "3a", 0, 0, 0.5053], ["O", "9b", 0.0123, 0.4195, 0.78], ["O", "9b", 0.0284, 0.7519, 0.6079]], "relaxed_in": "r²SCAN", "starting_structure": "a calculated one from the Alexandria database"}, "values": {"host_band_gap_eV": 4.96, "stable_charges": [1, -1], "transition_levels": [{"charges": "+1/-1", "above_valence_band_eV": 2.67, "below_conduction_band_eV": 2.29}]}, "ground_state": {"method": "r²SCAN", "program": "our DFT code", "energy_above_hull_meV_per_atom": 54, "magnetic_order": "none"}, "notes_on_the_results": {"notes": ["Charges from +1 to −1 were calculated, in a supercell of 60 atoms whose images lie 10.3 Å apart. There, at one mean-value k-point, away from Γ, VASP relaxed ten defect structures with PBEsol, and then, with r²SCAN, the best at each charge that the defect held. A relaxation stops, often at its first step in the second functional, once it is predicted to gain under 4 meV more in the first or 8 meV in the second, and that gain is counted. One that runs out of steps may have up to 50 meV left. The size correction (after Kumagai and Oba) uses a static permittivity of 24 to 36 by axis. Of two sites it is on the one that is lowest at a charge of −1, by 0.20 eV in PBEsol. Its other charges were started only there, and on another site its levels may differ.", "VASP then ran DD-RSH-CAM on three of the defect's structures and on the perfect cell, with the atoms held. Those are the states that were stable in r²SCAN or might become so, and the hybrid hasn't tested any other charge. The valence-band top is the perfect cell's highest level, moved by r²SCAN's step from its k-point to the true top, and the gap of 5.0 eV is DD-RSH-CAM's by our DFT code. These values leave out spin–orbit coupling, which narrows the ground state's gap by 0.59 eV. DD-RSH-CAM's share of exact exchange falls from 100% at short range to 20% at long range, which is the inverse of the crystal's electronic permittivity, and is half way between at 0.4 Å. Where a band edge is made of d levels whose shell isn't full, DD-RSH-CAM's gap can be far too wide: by 1 to 3 eV in the monoxides from MnO to NiO (Liu et al., 2020, J. Phys.: Condens. Matter 32, 015502). In our tests it is 0.7 eV too wide in TiO₂, whose shell is empty, and in LiCoO₂, whose cobalt has no moment, it is 6.5 eV where HSE06 gives 4.2.", "As the Fermi level rises through the gap, the defect's charge goes from +1 to −1. (+1/−1) lies 2.67 eV above the valence-band top and 2.29 eV below the conduction-band bottom. It takes more than one electron at once (negative U), and there the charge 0 lies 0.61 eV higher.", "Counting from the valence-band top, the study from r²SCAN's energies, in HSE06's gap of 4.3 eV, has (+1/−1) at 2.28 eV. That puts (+1/−1) 2.00 eV below HSE06's conduction-band bottom.", "At a charge of −1, it has 6 O at 2.23 to 2.80 Å, where Bi had 6 O at 2.22 to 2.63 Å. At a charge of +1, it has 6 O at 2.15 Å, where Bi had 6 O at 2.22 to 2.63 Å.", "The remaining notes are on the crystal's structure and ground state.", "Without spin–orbit coupling, a wide gap in r²SCAN of an oxide of Bi is typically within about 10% of the measured edge of absorption."]}, "run_times": {"this_property": ["Our DFT code, r²SCAN DFPT permittivity and Born charges with their ground state (10 atoms, 4×4×4 k-mesh, further k-points of its own for the field's response): 11 s on 16 vCPUs (AMD EPYC).", "Our DFT code, RPA@r²SCAN dielectric matrix at one q-point with its ground state (10 atoms, 4 k-points, 1,345 empty bands, 150 eV screening cutoff): 13 s on 16 vCPUs (AMD EPYC).", "Our DFT code, DD-RSH-CAM single point (10 atoms, 50 k-points): 33 s on 16 vCPUs (AMD EPYC).", "Our DFT code, DD-RSH-CAM's screened stand-in single point with band energies (10 atoms, 50 k-points, bands at 2 k-points): 48 s on 16 vCPUs (AMD EPYC).", "Our DFT code, r²SCAN single point (10 atoms, 4×4×4 k-mesh): 7 s on 4 vCPUs (AMD EPYC).", "Our DFT code, HSE06 single point with band energies (10 atoms, 50 k-points, bands at 2 k-points): 36 s on 16 vCPUs (AMD EPYC).", "Our DFT code, r²SCAN single point with band energies (10 atoms, 5×5×5 k-mesh, bands at 4 k-points): 10 s on 4 vCPUs (AMD EPYC).", "Our DFT code, r²SCAN DFPT Γ-point phonons, permittivity and Born charges with their ground state (10 atoms, 4×4×4 k-mesh, further k-points of its own for the field's response): 26 s on 16 vCPUs (AMD EPYC).", "pydefect, finite-size charge corrections, 11 runs: 2 to 3 s each on 4 vCPUs (AMD EPYC), summing to 31 s.", "Its runs, timed or not, include those on the perfect crystal, and the semilocal search for the defect's structures."]}}